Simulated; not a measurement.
{"formula": "Cd4BeS5", "space_group": "I-4", "property": "refractive index and optical absorption", "method": {"name": "r²SCAN by independent particles, moved to HSE06's gap, without excitons, local fields, phonons or spin–orbit coupling", "program": "dft", "known_error": "In our tests on 54 crystals with direct gaps over 1.2 eV, it missed the refractive index measured below the gap by 3% on average, while Abbe numbers were about a quarter too high, and absorption near the edge was often only half the measured."}, "notes": ["The onsets share the error of HSE06's gap. In our tests on 150 semiconductors to which it gave 1 to 4 eV, HSE06 missed the measured gap by 0.3 eV on average, and was up to about 1 eV too narrow in ionic ones.", "The remaining notes are on the crystal's structure and ground state.", "The gap in r²SCAN is typically 20 to 30% too narrow, by our tests."], "values": {"refractive_index_at_long_wavelengths": 2.3, "electronic_permittivity": 5.28, "refractive_index_at_589_nm": 2.43, "refractive_index_at_589_nm_by_polarisation": {"across c": 2.43, "along c": 2.44}, "birefringence_at_long_wavelengths": 0.008, "birefringence_at_589_nm": 0.009, "abbe_number": null, "onset_of_direct_absorption_at_1_per_μm_eV": 2.62, "onset_above_band_gap_eV": 0.03, "onset_of_direct_absorption_at_10_per_μm_eV": 3.73, "direct_absorption_at_589_nm_per_μm": 0, "efficiency_of_an_ideal_solar_cell_0.5_μm_thick_by_direct_absorption_percent": 10.0}, "structure": {"cell": {"a": 8.924, "c": 5.69}, "sites": [["Cd", "8g", 0.1046, 0.2902, 0.4998], ["Be", "2a", 0, 0, 0], ["S", "2c", 0, 0.5, 0.25], ["S", "8g", 0.0836, 0.8218, 0.7862]], "relaxed_in": "r²SCAN", "starting_structure": "a calculated one, made by putting other elements into a structure from the Materials Project or the Crystallography Open Database and relaxing it with the learned potential PET-OMat"}, "ground_state": {"method": "r²SCAN", "program": "dft", "energy_above_hull_meV_per_atom": 25, "magnetic_order": "none"}, "notes_on_the_results": {"notes": ["Every transition is moved up by 0.56 eV, which makes the least direct gap 2.60 eV, as in HSE06. That is also its band gap.", "The transition across r²SCAN's least direct gap, at Γ, is allowed: its Kane energy 2|p|²/m is 8.66 eV, as a mean over polarisations (8.5 across c and 8.9 along c). That is summed over the 3 transitions within about 0.03 eV of the lowest.", "The polarisations' onsets lie close together: their spread, from where one reaches 1 per μm to where all do, is 0.02 eV.", "Up to 10 eV, the mean ε₂, smoothed, has a peak of 8.3 at 7.1 eV.", "The mean index rises by 0.1628 from 656 to 486 nm, for an Abbe number of 8.8, which doesn't count, since the crystal absorbs at or near those wavelengths.", "Sunlight (AM1.5G) offers 5.1 mA/cm² above the band gap of 2.60 eV, of which a film 500 nm thick on a mirror, with no reflection at its front, absorbs 4.7. With only the radiative loss of a perfect absorber with that gap, a film's efficiency would be 10.0%."]}, "run_times": {"this_property": ["HSE06 single point (10 atoms, 45 k-points): 38 s on 16 vCPUs (Intel Xeon).", "r²SCAN single point with independent-particle optics, 2 runs (10 atoms, 96 k-points): 12 s (1 k-point for the optics, 18 empty bands) and 3.1 min (43 empty bands) on 4 vCPUs (AMD EPYC).", "Together these used 23 vCPU-minutes."]}}